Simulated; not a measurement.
{"formula": "CsAgUSe3", "space_group": "Cmcm", "property": "a calculation that gave no result", "of": {"calculation": "small strains"}, "method": {"name": "small strains, for the crystal as relaxed in r²SCAN+rVV10", "program": "The DFT code for the ground state"}, "notes": ["The remaining notes are on the crystal's structure and ground state.", "A partly filled 5f shell has several states in r²SCAN, and a calculation can end in one that is up to 0.1 eV per atom above the lowest, with another gap and another ranking of the magnetic orders.", "The ground state's moments on uranium are the spins alone, without the orbital moments that spin–orbit coupling brings. The real moments on uranium, and their order, may be quite different, or they may vanish.", "r²SCAN puts the filled 5f levels of uranium too high and the empty ones too low, so the real gap may be much wider than r²SCAN's.", "The ground state's two gaps alone don't show whether spin–orbit coupling has inverted the bands.", "With spin–orbit coupling a gap in r²SCAN+rVV10 is usually too narrow, unless the bands are inverted, so it needn't be nearer the real one than the gap without.", "r²SCAN+rVV10 can choose the wrong magnetic order, or give one to a crystal that really has none."], "caution": "The crystal's structure or ground state is in some doubt; see the notes after the results.", "structure": {"cell": {"a": 4.271, "b": 15.541, "c": 10.872}, "sites": [["Cs", "4c", 0, 0.2546, 0.25], ["Ag", "4c", 0, 0.5423, 0.25], ["U", "4a", 0, 0, 0], ["Se", "4c", 0, 0.9407, 0.25], ["Se", "8f", 0, 0.3795, 0.5392]], "relaxed_in": "r²SCAN+rVV10", "starting_structure": "a measured one from the Crystallography Open Database"}, "ground_state": {"method": "r²SCAN+rVV10", "program": "dft", "energy_above_hull_meV_per_atom": 0, "magnetic_order": "ferromagnetic", "kind_of_order_is_decided_in_this_method": false}, "notes_on_the_results": {"notes": ["A strained cell's electrons did not reach self-consistency.", "The remaining notes are on the crystal's structure and ground state.", "The magnetic order is undecided, since the states that were compared may fill their orbitals differently."]}, "run_times": {"this_calculation": ["r²SCAN+rVV10 relaxation in a fixed cell for the elastic constants, 3 runs (12 atoms, 1,176 k-points, spin-polarised): from 29 min (5 steps) to 36 min (6 steps) on 16 vCPUs (AMD EPYC), summing to 96 min.", "r²SCAN+rVV10 relaxation in a fixed cell for the elastic constants, with its SCF unconverged, 6 runs (12 atoms, 1,176 k-points, spin-polarised): 16 to 38 min each on 16 vCPUs (AMD EPYC), summing to 2.6 h.", "Together these used 67 vCPU-hours."]}}